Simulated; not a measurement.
{"material": "amorphous Hf₆₃Zr₃₇ oxide", "family": "amorphous high-κ oxides", "design": {"base": "Hf", "second": "Zr", "second_percent": 37, "third": null, "third_percent": 0, "fourth": null, "fourth_percent": 0, "nitrogen": 0}, "nominal_atomic_percent": {"Hf": 21.0, "O": 66.67, "Zr": 12.33}, "method": "One cell of this glass, which learned potentials quenched from the melt and DFT then relaxed. One cell's values scatter about the glass's. Springs kept the hot anions from pairing. So fast a quench leaves more disorder than a real glass has, and the composition may really crystallise or unmix. VASP then calculated the cells in r²SCAN+rVV10 at one k-point, without spin. A cell counts as relaxed if no force is over 0.15 eV/Å. A learned potential proposes how the ions follow a strain or a field, and directions in which it slides are pinned. That can leave one cell's modulus a fifth too high. The moduli are Voigt's averages, an upper bound. Neighbours are counted within 1.32 times the cation's usual distance to its three nearest anions, and their means are over the cations. The mean bond length averages each kind of bond's median. The formation energy is from the elements' crystals and molecules, whose runs had their own cutoff and k-meshes, with no correction. The electrons' responses are plain r²SCAN's. The spectrum is of independent electrons on a finer mesh, with the empty bands raised by HSE06's shift. Tauc's line is fitted where α is 30,000 to 200,000 per cm, and no gap is given where it ends well below the cells' lowest transitions. The index is at 633 nm, from ε∞ in a finite field, with that spectrum's dispersion.", "check_against_measurements": {"summary": "Against measurements on dense films and bulk glasses of oxides and oxynitrides, this method's mean error, and its root-mean-square error in a change, were: density 1% low and 5% (45 cases); Young's modulus 18% low and 21% (29 cases); index 1% high and 3% (34 cases); dielectric constant κ 3% low and 37% (76 cases); Tauc gap 13% low and 23% (31 cases, and 1 with no value). Over amorphous materials of all sorts, they were 1% high and 2% for 50 bond lengths, and 1% high and 13% for 53 coordination numbers. No formation energy or thermal conductivity was compared.", "properties": {"density": {"bar": "met", "least_change_taken_as_resolved": "12%"}, "Young's modulus": {"bar": "missed, with an error in a change of 21% (23% among films), against a bar of 11% and 64% for predicting no change", "least_change_taken_as_resolved": "26%"}, "refractive index": {"bar": "missed, with an error in a change of 4.1% among films, against a bar of 3.5% and 19% for predicting no change", "least_change_taken_as_resolved": "7%"}, "dielectric constant κ": {"bar": "missed, with an error in a change of 37% (45% among films), against a bar of 15% and 90% for predicting no change", "least_change_taken_as_resolved": "57%"}, "Tauc gap": {"bar": "missed, with an error in a change of 23%, against a bar of 9% and 39% for predicting no change", "least_change_taken_as_resolved": "26%"}, "mean bond length": {"bar": "missed, with an error in a change of 2.7% among films, against a bar of 2% and 22% for predicting no change", "least_change_taken_as_resolved": "4%"}, "mean coordination number": {"bar": "missed, with an error in a change of 13% (15% among films), against a bar of 10% and 69% for predicting no change", "least_change_taken_as_resolved": "17%"}}}, "known_limit": "In the comparison with measurements, five of nine films with much La or Zr had a calculated κ of 1.6 to 1.8 times the measured one, though two of LaLuO₃ had a third too little. So a rise in κ that comes from adding either may not be real.", "atoms_in_the_cell": {"Hf": 21, "O": 68, "Zr": 13}, "density_g_per_cm3": 8.078, "youngs_modulus_gpa": 145.86, "mean_coordination": 6.529, "mean_bond_length_angstrom": 2.126, "formation_energy_ev_per_atom": -3.713, "static_dielectric_constant": 21.791, "refractive_index": 2.149, "tauc_gap_ev": 5.166, "bulk_modulus_gpa": 140.61, "shear_modulus_gpa": 54.954, "electronic_dielectric_constant": 4.472, "hse06_gap_between_levels_at_gamma_ev": 5.033, "failures": [], "structure_from_the_learned_potential": {"cubic_cell_side_angstrom": 10.762, "positions_angstrom": {"Hf": [[6.44, 0.881, 6.309], [3.501, 2.72, 7.552], [1.671, 5.31, 8.187], [8.009, 3.668, 6.101], [7.679, 5.834, 9.437], [1.998, 10.717, 9.53], [10.613, 8.083, 9.703], [4.668, 4.358, 10.341], [10.291, 2.995, 9.187], [0.311, 2.414, 6.175], [7.556, 5.93, 3.518], [3.555, 7.781, 9.503], [9.861, 10.248, 7.269], [10.071, 3.678, 3.286], [5.061, 3.788, 4.619], [7.72, 3.178, 0.74], [3.252, 0.937, 4.566], [1.587, 5.821, 4.492], [6.949, 9.268, 8.658], [6.69, 8.714, 5.145], [8.808, 10.719, 0.311]], "O": [[1.533, 7.048, 9.21], [8.81, 4.25, 9.997], [8.233, 4.051, 2.462], [0.211, 6.971, 0.679], [5.228, 9.845, 6.028], [2.19, 0.95, 2.828], [0.849, 1.619, 10.335], [3.036, 3.66, 0.739], [10.411, 1.344, 7.864], [3.123, 9.328, 8.215], [0.578, 9.63, 8.584], [1.419, 3.258, 7.771], [3.159, 0.744, 0.424], [10.361, 8.47, 6.323], [8.934, 9.674, 9.097], [1.549, 9.067, 2.724], [5.05, 7.376, 5.268], [6.971, 10.462, 10.44], [7.554, 2.171, 7.283], [5.576, 5.206, 3.003], [3.353, 4.447, 8.72], [8.958, 1.867, 10.424], [2.402, 6.158, 2.573], [6.734, 2.478, 4.785], [7.488, 7.674, 10.265], [5.893, 2.235, 0.843], [10.592, 0.34, 5.479], [0.8, 3.932, 4.616], [6.393, 7.757, 3.182], [10.395, 9.47, 0.495], [5.681, 5.734, 8.958], [3.337, 1.068, 8.652], [7.12, 10.692, 4.298], [0.78, 5.937, 6.453], [4.755, 4.101, 6.634], [9.81, 3.8, 7.226], [6.579, 5.038, 5.257], [6.551, 7.844, 7.28], [3.686, 6.884, 7.569], [5.253, 8.737, 9.9], [3.51, 5.156, 4.618], [5.103, 2.73, 9.198], [8.147, 7.329, 5.078], [4.472, 2.283, 3.371], [5.288, 10.461, 1.285], [0.082, 7.123, 3.904], [2.46, 9.101, 10.708], [2.26, 2.161, 5.819], [10.411, 1.788, 2.586], [9.483, 6.858, 8.529], [9.113, 5.048, 4.752], [4.43, 10.383, 3.545], [3.557, 6.114, 10.755], [0.653, 4.046, 1.796], [8.652, 6.685, 2.093], [7.733, 5.394, 7.375], [4.325, 8.104, 1.781], [6.573, 4.796, 0.257], [8.132, 9.326, 1.708], [0.71, 4.588, 9.823], [5.917, 0.218, 8.275], [4.604, 1.669, 6.025], [7.932, 1.216, 2.049], [9.348, 2.453, 4.893], [7.88, 10.009, 6.68], [9.877, 9.617, 3.573], [2.373, 10.125, 5.532], [2.465, 7.655, 4.969]], "Zr": [[9.13, 0.665, 3.761], [9.989, 8.102, 2.135], [1.715, 2.223, 1.313], [9.531, 6.542, 6.409], [1.713, 5.545, 0.767], [0.834, 9.057, 4.637], [3.624, 8.685, 6.38], [4.344, 6.76, 3.345], [6.341, 8.625, 1.043], [5.134, 0.9, 10.075], [5.917, 0.976, 2.736], [5.579, 5.992, 6.948], [3.159, 9.861, 1.843]]}}, "structure_relaxed_by_dft": {"cubic_cell_side_angstrom": 10.738, "positions_angstrom": {"Hf": [[6.431, 0.865, 6.3], [3.492, 2.707, 7.53], [1.725, 5.334, 8.146], [7.983, 3.652, 6.08], [7.651, 5.83, 9.414], [1.977, 10.697, 9.504], [10.578, 8.063, 9.685], [4.664, 4.341, 10.331], [10.278, 3.014, 9.151], [0.314, 2.411, 6.15], [7.526, 5.91, 3.505], [3.548, 7.768, 9.504], [9.839, 10.23, 7.26], [10.034, 3.675, 3.271], [5.033, 3.783, 4.594], [7.708, 3.175, 0.721], [3.251, 0.919, 4.567], [1.574, 5.801, 4.472], [6.935, 9.247, 8.639], [6.675, 8.689, 5.123], [8.795, 10.71, 0.309]], "O": [[1.528, 7.036, 9.209], [8.799, 4.258, 9.971], [8.193, 4.04, 2.46], [0.192, 6.951, 0.678], [5.226, 9.806, 6.036], [2.189, 0.933, 2.836], [0.844, 1.624, 10.306], [3.021, 3.649, 0.74], [10.437, 1.339, 7.851], [3.118, 9.302, 8.205], [0.581, 9.592, 8.552], [1.423, 3.298, 7.712], [3.129, 0.736, 0.428], [10.332, 8.454, 6.307], [8.92, 9.655, 9.083], [1.551, 9.036, 2.725], [5.034, 7.347, 5.273], [6.959, 10.451, 10.417], [7.561, 2.148, 7.27], [5.54, 5.195, 2.99], [3.359, 4.404, 8.722], [8.948, 1.875, 10.386], [2.395, 6.15, 2.565], [6.709, 2.466, 4.764], [7.473, 7.675, 10.239], [5.874, 2.249, 0.844], [10.572, 0.34, 5.465], [0.791, 3.915, 4.599], [6.369, 7.744, 3.183], [10.383, 9.461, 0.494], [5.653, 5.733, 8.95], [3.326, 1.064, 8.632], [7.122, 10.663, 4.294], [0.78, 5.927, 6.43], [4.755, 4.075, 6.617], [9.779, 3.784, 7.197], [6.557, 5.023, 5.232], [6.532, 7.812, 7.279], [3.632, 6.827, 7.571], [5.241, 8.742, 9.881], [3.491, 5.141, 4.628], [5.114, 2.72, 9.172], [8.125, 7.31, 5.07], [4.444, 2.277, 3.356], [5.271, 10.455, 1.28], [0.067, 7.099, 3.899], [2.441, 9.079, 10.686], [2.261, 2.157, 5.799], [10.396, 1.786, 2.557], [9.445, 6.848, 8.501], [9.083, 5.027, 4.734], [4.45, 10.35, 3.555], [3.551, 6.096, 10.733], [0.636, 4.055, 1.793], [8.618, 6.668, 2.082], [7.698, 5.357, 7.362], [4.319, 8.088, 1.757], [6.571, 4.796, 0.254], [8.127, 9.312, 1.712], [0.73, 4.588, 9.781], [5.907, 0.223, 8.252], [4.598, 1.653, 6.009], [7.921, 1.213, 2.028], [9.323, 2.442, 4.868], [7.858, 9.973, 6.675], [9.867, 9.595, 3.57], [2.376, 10.092, 5.534], [2.464, 7.624, 4.955]], "Zr": [[9.116, 0.664, 3.743], [9.963, 8.086, 2.134], [1.698, 2.215, 1.321], [9.51, 6.52, 6.393], [1.7, 5.527, 0.746], [0.831, 9.038, 4.641], [3.616, 8.649, 6.379], [4.308, 6.755, 3.338], [6.331, 8.619, 1.045], [5.117, 0.894, 10.052], [5.906, 0.988, 2.739], [5.567, 5.964, 6.931], [3.149, 9.836, 1.835]]}}, "run_times": ["melt and quench on the learned potential PET-MAD-S 1.6, 2 runs (99 atoms): 6,845 to 6,940 s each on 4 vCPUs (AMD EPYC).", "r²SCAN+rVV10 relaxation in VASP, 6 runs (99 to 102 atoms): 305 to 426 s each on 16 vCPUs (AMD EPYC, Intel Xeon).", "r²SCAN response to a field in VASP, 4 runs (99 to 102 atoms): 1,109 to 2,073 s each on 16 vCPUs (AMD EPYC, Intel Xeon).", "r²SCAN+rVV10 force constants in VASP, 4 runs (99 to 102 atoms): 506 to 821 s each on 16 vCPUs (AMD EPYC, Intel Xeon).", "r²SCAN+rVV10 elastic constants in VASP, 6 runs (99 to 102 atoms): 877 to 1,688 s each on 16 vCPUs (AMD EPYC, Intel Xeon).", "HSE06 levels in VASP, 4 runs (99 to 102 atoms): 206 to 380 s each on 16 vCPUs (AMD EPYC).", "r²SCAN optical spectrum in VASP, 4 runs (99 to 102 atoms): 489 to 1,205 s each on 16 vCPUs (AMD EPYC, Intel Xeon).", "melt and quench on the learned potential PET-MAD-S 1.6 (with VASP's single points, to correct its pressure), 4 runs (99 to 102 atoms): 5,967 to 8,184 s each on 4 vCPUs (AMD EPYC)."]}